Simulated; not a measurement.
{"formula": "VS", "space_group": "Cmcm", "property": "core-level binding energy in X-ray photoemission", "of": {"line": "S 2p3/2"}, "method": {"name": "HSE06 without the valence electrons' spin–orbit coupling, with a core electron taken out of one atom in a supercell of 32 atoms, and the valence electrons relaxed (ΔSCF)", "program": "dft", "known_error": "In our tests without moments, this calculation in HSE06 missed 25 measured lines of B to Ti by 0.45 eV on average, mostly on the low side."}, "notes": ["The spins were started in the crystal's antiferromagnetic order.", "Counted from the valence band's top, an energy tells as much of that top as of the atom's charge, and a spectrum that is counted from the Fermi level would lie higher.", "The energies are the calculation's own, with no measured line to set their scale. In the supercell, the DFT code's search for a lower state of the electrons was off. Satellites, vibrations and surfaces are left out.", "The remaining notes are on the crystal's structure and ground state.", "The crystal's structure is within 0.1 Å of space group P6_3/mmc.", "r²SCAN can choose the wrong magnetic order, or give one to a crystal that really has none."], "caution": "The crystal's structure or ground state is in some doubt; see the notes after the results.", "structure": {"cell": {"a": 3.483, "b": 6.154, "c": 5.848}, "sites": [["V", "4a", 0, 0, 0], ["S", "4c", 0, 0.3296, 0.25]], "relaxed_in": "r²SCAN", "starting_structure": "a measured one from the Crystallography Open Database"}, "values": {"binding_energy_from_the_valence_band_top_eV": 161.23, "counted_from": "the valence band's top"}, "ground_state": {"method": "r²SCAN", "program": "dft", "energy_above_hull_meV_per_atom": 0, "magnetic_order": "antiferromagnetic"}, "notes_on_the_results": {"notes": ["The same calculation in plain r²SCAN gives 164.03 eV. Part of that difference is the core's own, and alike in all of the element's crystals.", "The hole leaves the supercell charged. The DFT code adds 0.26 eV for its periodic images, with the electrons' permittivity of 9.5 to 11.0 that it gives in PBEsol+U.", "The remaining notes are on the crystal's structure and ground state.", "Its volume ends 11% larger than in the measured structure from which it began, which is beyond the usual error.", "The crystal's relaxation began in space group Pnma with 8 atoms in the primitive cell, and ended within 0.03 Å of the higher symmetry of space group Cmcm.", "In its magnetic order, a distortion shifts atoms by up to 0.09 Å, which is averaged out in the structure that is given.", "Without a U, the gap in r²SCAN of a compound with moments on an open d shell can be several times too narrow."]}, "run_times": {"this_property": ["HSE06 single point (16 atoms, 32 k-points, spin-polarised): 96 s on 16 vCPUs (AMD EPYC).", "PBEsol+U DFPT permittivity and Born charges with their ground state (16 atoms, 96 k-points, 384-point k-mesh for the field's response in a reduced basis, spin-polarised): 2.4 min on 16 vCPUs (AMD EPYC).", "pydefect, image-charge correction: 2 s on 4 vCPUs (AMD EPYC).", "HSE06 ΔSCF core-level binding energy from a ground state and a core-hole run (32 atoms, 16 k-points, spin-polarised): 27 min on 16 vCPUs (AMD EPYC).", "r²SCAN single point (16 atoms, 32 k-points, spin-polarised): 15 s on 4 vCPUs (Intel Xeon).", "r²SCAN ΔSCF core-level binding energy from a ground state and a core-hole run (32 atoms, 16 k-points, spin-polarised): 83 s on 16 vCPUs (Intel Xeon).", "Together these used 8.7 vCPU-hours."]}}